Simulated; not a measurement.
{"formula": "WFeRuIr", "space_group": "Pmmm", "property": "magnetocrystalline anisotropy and orbital moments", "method": {"name": "r²SCAN with spin–orbit coupling, in the projected form, by second variation, summed by tetrahedra", "program": "dft", "known_error": "On 20 ferromagnetic metals in our tests, given their measured structures and orders, it had the measured easy direction for 16 and the anisotropy constant within a factor of two for 10, but another order can reverse its sign. r²SCAN has no unique form for spins that can tilt. On 60 random magnets with small cells, in the DFT code but with smearing, older PAW data and coarser k-meshes, the spin–orbit part in its multicollinear form, which we trust less, differed from the projected form's by a median of 21%, and had the other sign for 6. In the projected form, second variation came within 10% of self-consistent runs for 56 of the 58 of those that had both."}, "notes": ["The anisotropy is for 0 K, and includes the dipolar energy. We haven't tested the orbital moments against measurements.", "The remaining notes are on the crystal's structure and ground state.", "r²SCAN puts the magnetic metals Cr, Fe and Co too low in energy beside many of their compounds, so one that has been made can seem unstable, most of all where that element is among its competing phases.", "r²SCAN can give a metal moments that are too large, or that the real one lacks, and can choose the wrong order."], "caution": "Some of these results are doubtful; see the notes after them.", "values": {"anisotropy_constant_MJ_per_m3": 0.27, "anisotropy_energy_meV_per_magnetic_atom": 0.092, "easy_axis": "a", "hard_axis": "c", "direction_is_clear_of_the_k_point_error": true, "orbital_moments_μB": {"spins along a": {"Fe": 0.07}, "spins along b": {"Fe": 0.065}}}, "structure": {"cell": {"a": 3.647, "b": 3.848, "c": 3.943}, "sites": [["W", "1a", 0, 0, 0], ["Fe", "1g", 0, 0.5, 0.5], ["Ru", "1f", 0.5, 0.5, 0], ["Ir", "1d", 0.5, 0, 0.5]], "relaxed_in": "r²SCAN", "starting_structure": "a calculated one from the Alexandria database"}, "ground_state": {"method": "r²SCAN", "program": "dft", "energy_above_hull_meV_per_atom": 142, "magnetic_order": "antiferromagnetic"}, "notes_on_the_results": {"notes": ["In the calculated order, spins are parallel out to 3.65 Å, and opposed in all of the Fe–Fe pairs at 3.85 Å and in all at 3.94 Å. The real crystal's pattern can be another.", "Spin–orbit coupling is added to the collinear state by second variation. In r²SCAN the spin moments within atomic spheres are Fe ±2.63 μB.", "The easiest direction is a. Spins along b cost 0.092 meV per magnetic atom more, and along c, the hardest, 0.476. The barrier between the first two is K = 0.267 MJ/m³, to within about 0.110 from the k-points and how they are summed.", "In meV per magnetic atom, the energy along b less that along a is made of −0.0115 from spin–orbit coupling in second variation with smearing, +0.0757 from removing the smearing and +0.0280 from the dipolar fields between the atoms (without a sample's shape). Half the change in each element's spin–orbit energy is W −0.5966, Fe +0.1913, Ru +0.2000, Ir +0.0410. That splits what two elements cause together equally between them, and would add up to the first part if second order were exact. Here the shares add up to −0.1643, which is far from it, so they are at best a rough guide to which element causes the anisotropy.", "Orbital moments are means over a site's atoms, projected on orthogonalised (Löwdin) atomic orbitals, in second variation, and positive where parallel to the atom's spin.", "The elements' parts nearly cancel, so second variation may be far off a self-consistent result.", "The dipolar part is summed over the spin density of the run without spin–orbit coupling. It leaves out each atom's field on itself, taking an atom to be all the points that lie nearest to it. With touching spheres as the atoms, it would be +0.029 meV per magnetic atom, in place of +0.028.", "In its projected form, r²SCAN sees the spin density only along the direction that is being tested, so a tilt of the spins away from that direction has no exchange field.", "The finest k-mesh has 11,664 points. The directions' energies are summed on it by tetrahedra, which have no smearing but converge more slowly with the k-mesh. The density, the spin and orbital moments and the elements' shares have a Gaussian smearing of 0.1 eV. The PAW data and the cutoff, of 627 eV, are the defaults of the DFT code.", "The remaining notes are on the crystal's structure and ground state.", "Against the structure on which the magnetic orders were first compared, the lowest one's relaxation strains the crystal by up to 1.7%."]}, "run_times": {"this_property": ["r²SCAN single point (8 atoms, 432 k-points, spin-polarised): 34 s on 4 vCPUs (Intel Xeon).", "NumPy and SciPy, dipolar sum over the spin density: 4 s on 4 vCPUs (Intel Xeon).", "r²SCAN single point with force-theorem magnetic anisotropy, continued from the converged state, 2 runs (8 atoms, 432 k-points, spin-polarised): 5.8 min (3,456-point k-mesh for the non-self-consistent bands) and 11 min (11,664-point k-mesh for the non-self-consistent bands) on 4 vCPUs (Intel Xeon).", "Together these used 71 vCPU-minutes."]}}